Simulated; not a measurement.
{"formula": "In3GaN4", "space_group": "Cm", "property": "piezoelectric response", "method": {"name": "r²SCAN, from the Berry phases and stresses of strained cells, the Born charges and the vibrations at Γ, at 0 K", "program": "dft", "known_error": "In our tests of r²SCAN on three crystals like wurtzite, d₃₃ was 2 to 20% from the measured one, and a soft crystal's coefficients, or those whose electrons' and atoms' parts largely cancel, can be much further off."}, "notes": ["The coefficients are the independent ones of one domain, in Voigt's notation, with x along a and y in the plane of a and b. e is for a held strain, and d for a free crystal."], "caution": "The crystal's structure or ground state is in some doubt; see the notes after the results.", "structure": {"cell": {"a": 12.681, "b": 3.449, "c": 5.992, "beta": 117.93}, "sites": [["In", "2a", 0, 0, 0], ["In", "2a", 0.2441, 0, 0.9068], ["In", "2a", 0.4888, 0, 0.4893], ["Ga", "2a", 0.7457, 0, 0.4176], ["N", "2a", 0.1947, 0, 0.2137], ["N", "2a", 0.4337, 0, 0.0975], ["N", "2a", 0.6827, 0, 0.6624], ["N", "2a", 0.9213, 0, 0.5933]], "relaxed_in": "r²SCAN", "starting_structure": "an ordered model of a disordered alloy, made by putting other elements into a structure from the Materials Project or the Crystallography Open Database and relaxing it with the learned potential PET-OMat"}, "values": {"largest_longitudinal_e_C_per_m2": 1.01, "largest_longitudinal_d_pC_per_N": 6.0, "largest_shear_d_pC_per_N": 9.4, "size_of_hydrostatic_d_pC_per_N": 0.3, "largest_longitudinal_g_mV_m_per_N": 45.0, "largest_thickness_coupling_k2_percent": 3.0, "largest_shear_thickness_coupling_k2_percent": 5.3, "largest_clamped_film_e31f_C_per_m2": 0.91, "largest_harvesting_figure_GPa": 6.5, "e_C_per_m2": {"e11": 0.44, "e12": -0.59, "e13": 0.06, "e15": 0.63, "e24": 0.04, "e26": -0.45, "e31": 0.55, "e32": 0.05, "e33": -0.52, "e35": 0.19}, "d_pC_per_N": {"d11": 2.3, "d12": -3.6, "d13": 1.0, "d15": 8.0, "d24": 0.2, "d26": -7.7, "d31": 3.8, "d32": 0.6, "d33": -4.2, "d35": 1.6}, "elastic_constants_GPa": {"C11": 246, "C12": 97.3, "C13": 110, "C22": 239, "C23": 107, "C33": 235, "C44": 62.3, "C55": 72.2, "C66": 58.3, "C15": 14.7, "C25": -7.6, "C35": -5.4, "C46": -3.3}}, "ground_state": {"method": "r²SCAN", "program": "dft", "energy_above_hull_meV_per_atom": 47, "magnetic_order": "none"}, "notes_on_the_results": {"notes": ["The longitudinal e is largest in size along (x, y, z) = (0.88, 0.00, 0.47), at +1.01 C/m². Of that, −0.87 comes from the electrons with the atoms held, and +1.88 from the atoms' shifts, to which the vibration at 466 cm⁻¹ (87% N, by kinetic energy) gives +1.71.", "A plate's most nearly longitudinal thickness vibration has a coupling k² of up to 3.0%, with the plate's normal along (x, y, z) = (0.88, 0.00, 0.48). Along it, the static permittivity with the cell held is 14.0, and the stiffness against stretching is 266 GPa. A shear thickness vibration's k² is up to 5.3%, with the normal along (x, y, z) = (0.88, 0.47, 0.11). Its motion is along (x, y, z) = (−0.20, 0.72, −0.66), with an e of 0.72 C/m² in size and a stiffness at zero field of 75.3 GPa. The static permittivity along that normal is 13.7.", "In a film that its substrate holds in the plane, the transverse coefficient e₃₁,f, which is the charge on its faces for a stretch in the plane, is up to 0.91 C/m² in size, with the film's normal along (x, y, z) = (0.87, 0.00, 0.49). With that normal, e₃₁,f is −0.91 C/m² for a stretch along (x, y, z) = (−0.49, 0.00, 0.87), against −0.84 for one across that. Of the −0.91, +0.74 comes from the electrons with the atoms held, and −1.65 from the atoms' shifts, to which the vibration at 466 cm⁻¹ (87% N, by kinetic energy) gives −1.45. The harvesting figure e₃₁,f²/ε is up to 6.5 GPa, with the normal along (x, y, z) = (0.87, 0.00, 0.49), where the film's relative permittivity is 14.4.", "In size, the largest longitudinal d is 6.0 pC/N, along (x, y, z) = (0.88, 0.00, 0.47). The largest voltage coefficient g of a plate with electrodes on its faces, which is d over the free crystal's permittivity, both along its normal, is 45.0 mV m/N, along (x, y, z) = (0.88, 0.00, 0.48). The largest shear coefficient of any cut is 9.4 pC/N in size, with the field along (x, y, z) = (0.88, 0.45, 0.14), and the shear in a plane that contains the field. The hydrostatic coefficient, which is the polarisation that an equal pressure on all sides gives, is 0.3 pC/N in size.", "The remaining notes are on the crystal's structure and ground state.", "Another structure of this formula, one from the Materials Project in space group P6_3mc, lies 26 meV per atom below the crystal.", "In r²SCAN, a gap as narrow as this crystal's is often half the real one, or less."]}, "run_times": {"this_property": ["r²SCAN DFPT Γ-point phonons, permittivity and Born charges with their ground state (8 atoms, 384 k-points, 384-point k-mesh for the density and further k-points of its own for the field's response): 63 s on 16 vCPUs (AMD EPYC).", "r²SCAN single point with Berry-phase polarisation, 9 runs (8 atoms, 1,352 k-points): 37 to 74 s each on 16 vCPUs (AMD EPYC), summing to 7.8 min.", "Together these used 2.3 vCPU-hours."]}}